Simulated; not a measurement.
{"series": "Ions by the loss of vinyl from M(vinyl)Cl, in the gas", "what_changes": "the central atom, M", "about": "These values are gathered from the members' own records, and the series may have further members that aren't given here. A pair of members is compared in the methods that have both. The methods disagree on it if two put it in opposite orders, each by more than any stated margin, and it's otherwise too close to tell if one is within that margin. Signs are counted likewise. A percentage is null where the mean size is within the margin. Agreement between methods doesn't show that they're right.", "quantities": [{"quantity": "the threshold at 0 K of dissociative attachment, with the electron on what is lost, in eV", "methods_and_checks": ["A threshold is the least energy that an electron has to bring for the parts at rest, with no barrier or resonance calculated, and a negative one means that the step gives out energy. Single points in PySCF, in a triple-zeta basis with diffuse functions (quadruple zeta for CCSD(T)), on ωB97X-D3(BJ) structures, with a shared spin–orbit shift and, unless the value is vertical, zero-point energy. A member may never have been made. Each ion has the lowest form that any start reached. Other isomers weren't searched for, and may lie lower. Thresholds of attachment aren't checked against measurements."], "members": [{"member": "e⁻ + Mg(vinyl)Cl → MgCl + C2H3⁻", "ωB97M-V": 2.42, "PBE0-D3(BJ)": 2.34, "r²SCAN-D4": 2.28, "B2GP-PLYP-D3(BJ)": 2.4, "CCSD(T)": 2.41}, {"member": "e⁻ + Al(vinyl)Cl → AlCl + C2H3⁻", "ωB97M-V": 0.94, "PBE0-D3(BJ)": 1.36, "r²SCAN-D4": 1.45, "B2GP-PLYP-D3(BJ)": 1.24, "CCSD(T)": 1.1}, {"member": "e⁻ + Si(vinyl)Cl → SiCl + C2H3⁻", "ωB97M-V": 2.96, "PBE0-D3(BJ)": 2.98, "r²SCAN-D4": 2.89, "B2GP-PLYP-D3(BJ)": 2.99, "CCSD(T)": 2.92}, {"member": "e⁻ + Se(vinyl)Cl → SeCl + C2H3⁻", "ωB97M-V": 2.3, "PBE0-D3(BJ)": 2.5, "r²SCAN-D4": 2.43, "B2GP-PLYP-D3(BJ)": 2.43, "CCSD(T)": 2.37}, {"member": "e⁻ + Te(vinyl)Cl → TeCl + C2H3⁻", "ωB97M-V": 1.87, "PBE0-D3(BJ)": 2.08, "r²SCAN-D4": 1.99, "B2GP-PLYP-D3(BJ)": 2.01, "CCSD(T)": 1.94}], "agreement": {"margin": 0.05, "all methods": {"on_each_member's_sign": {"agree": 5, "disagree": 0}, "on_each_pair's_order": {"agree": 9, "disagree": 1}}, "PBE0-D3(BJ) against ωB97M-V": {"on_each_member's_sign": {"agree": 5, "disagree": 0}, "on_each_pair's_order": {"agree": 9, "disagree": 1}, "mean_difference": 0.154, "mean_absolute_difference_as_percent_of_the_mean_size": 8.9, "mean_absolute_difference_in_changes_between_members_as_percent_of_their_mean_size": 25.9}, "r²SCAN-D4 against ωB97M-V": {"on_each_member's_sign": {"agree": 5, "disagree": 0}, "on_each_pair's_order": {"agree": 9, "disagree": 1}, "mean_difference": 0.11, "mean_absolute_difference_as_percent_of_the_mean_size": 9.2, "mean_absolute_difference_in_changes_between_members_as_percent_of_their_mean_size": 32.7}, "B2GP-PLYP-D3(BJ) against ωB97M-V": {"on_each_member's_sign": {"agree": 5, "disagree": 0}, "on_each_pair's_order": {"agree": 9, "disagree": 0, "too_close_to_tell": 1}, "mean_difference": 0.116, "mean_absolute_difference_as_percent_of_the_mean_size": 5.9, "mean_absolute_difference_in_changes_between_members_as_percent_of_their_mean_size": 16.3}, "CCSD(T) against ωB97M-V": {"on_each_member's_sign": {"agree": 5, "disagree": 0}, "on_each_pair's_order": {"agree": 9, "disagree": 0, "too_close_to_tell": 1}, "mean_difference": 0.05, "mean_absolute_difference_as_percent_of_the_mean_size": 3.3, "mean_absolute_difference_in_changes_between_members_as_percent_of_their_mean_size": 10.5}}}, {"quantity": "the threshold at 0 K of dissociative ionisation, in eV", "methods_and_checks": ["A threshold is the least energy that an electron has to bring for the parts at rest, with no barrier or resonance calculated, and a negative one means that the step gives out energy. Single points in PySCF, in a triple-zeta basis with diffuse functions (quadruple zeta for CCSD(T)), on ωB97X-D3(BJ) structures, with a shared spin–orbit shift and, unless the value is vertical, zero-point energy. A member may never have been made. Each ion has the lowest form that any start reached. Other isomers weren't searched for, and may lie lower. The check that follows covers only the members that are marked as within it. On 16 measured thresholds of dissociative ionisation (of halomethanes, three hydrides and three carbonyls), ωB97M-V is off by a mean of 0.25 eV (2.1%), which passes the limit of 3% that was set beforehand, as do its trends."], "members": [{"member": "e⁻ + Mg(vinyl)Cl → MgCl⁺ + C2H3 + 2 e⁻", "ωB97M-V": 10.75, "PBE0-D3(BJ)": 10.69, "r²SCAN-D4": 10.53, "B2GP-PLYP-D3(BJ)": 10.76, "CCSD(T)": 10.78}, {"member": "e⁻ + Al(vinyl)Cl → AlCl⁺ + C2H3 + 2 e⁻", "ωB97M-V": 10.93, "PBE0-D3(BJ)": 11.01, "r²SCAN-D4": 10.89, "B2GP-PLYP-D3(BJ)": 10.97, "CCSD(T)": 11.02}, {"member": "e⁻ + Si(vinyl)Cl → SiCl⁺ + C2H3 + 2 e⁻", "ωB97M-V": 10.78, "PBE0-D3(BJ)": 10.95, "r²SCAN-D4": 10.84, "B2GP-PLYP-D3(BJ)": 10.87, "CCSD(T)": 10.89}, {"member": "e⁻ + Se(vinyl)Cl → SeCl⁺ + C2H3 + 2 e⁻", "ωB97M-V": 12.34, "PBE0-D3(BJ)": 12.3, "r²SCAN-D4": 12.14, "B2GP-PLYP-D3(BJ)": 12.3, "CCSD(T)": 12.36}, {"member": "e⁻ + Te(vinyl)Cl → TeCl⁺ + C2H3 + 2 e⁻", "ωB97M-V": 11.46, "PBE0-D3(BJ)": 11.43, "r²SCAN-D4": 11.24, "B2GP-PLYP-D3(BJ)": 11.43, "CCSD(T)": 11.45}], "agreement": {"margin": 0.05, "all methods": {"on_each_member's_sign": {"agree": 5, "disagree": 0}, "on_each_pair's_order": {"agree": 8, "disagree": 0, "too_close_to_tell": 2}}, "PBE0-D3(BJ) against ωB97M-V": {"on_each_member's_sign": {"agree": 5, "disagree": 0}, "on_each_pair's_order": {"agree": 9, "disagree": 0, "too_close_to_tell": 1}, "mean_difference": 0.024, "mean_absolute_difference_as_percent_of_the_mean_size": 0.7, "mean_absolute_difference_in_changes_between_members_as_percent_of_their_mean_size": 15.0}, "r²SCAN-D4 against ωB97M-V": {"on_each_member's_sign": {"agree": 5, "disagree": 0}, "on_each_pair's_order": {"agree": 8, "disagree": 0, "too_close_to_tell": 2}, "mean_difference": -0.124, "mean_absolute_difference_as_percent_of_the_mean_size": 1.3, "mean_absolute_difference_in_changes_between_members_as_percent_of_their_mean_size": 19.2}, "B2GP-PLYP-D3(BJ) against ωB97M-V": {"on_each_member's_sign": {"agree": 5, "disagree": 0}, "on_each_pair's_order": {"agree": 9, "disagree": 0, "too_close_to_tell": 1}, "mean_difference": 0.014, "mean_absolute_difference_as_percent_of_the_mean_size": 0.4, "mean_absolute_difference_in_changes_between_members_as_percent_of_their_mean_size": 8.5}, "CCSD(T) against ωB97M-V": {"on_each_member's_sign": {"agree": 5, "disagree": 0}, "on_each_pair's_order": {"agree": 9, "disagree": 0, "too_close_to_tell": 1}, "mean_difference": 0.048, "mean_absolute_difference_as_percent_of_the_mean_size": 0.5, "mean_absolute_difference_in_changes_between_members_as_percent_of_their_mean_size": 8.0}}}, {"quantity": "the threshold at 0 K of dissociative attachment, with the electron on what remains, in eV", "methods_and_checks": ["A threshold is the least energy that an electron has to bring for the parts at rest, with no barrier or resonance calculated, and a negative one means that the step gives out energy. Single points in PySCF, in a triple-zeta basis with diffuse functions (quadruple zeta for CCSD(T)), on ωB97X-D3(BJ) structures, with a shared spin–orbit shift and, unless the value is vertical, zero-point energy. A member may never have been made. Each ion has the lowest form that any start reached. Other isomers weren't searched for, and may lie lower. Thresholds of attachment aren't checked against measurements."], "members": [{"member": "e⁻ + Mg(vinyl)Cl → MgCl⁻ + C2H3", "ωB97M-V": 1.5, "PBE0-D3(BJ)": 1.36, "r²SCAN-D4": 1.35, "B2GP-PLYP-D3(BJ)": 1.52, "CCSD(T)": 1.49}, {"member": "e⁻ + Al(vinyl)Cl → AlCl⁻ + C2H3", "ωB97M-V": 1.64, "PBE0-D3(BJ)": 1.61, "r²SCAN-D4": 1.59, "B2GP-PLYP-D3(BJ)": 1.75, "CCSD(T)": 1.62}, {"member": "e⁻ + Si(vinyl)Cl → SiCl⁻ + C2H3", "ωB97M-V": 2.55, "PBE0-D3(BJ)": 2.2, "r²SCAN-D4": 1.99, "B2GP-PLYP-D3(BJ)": 2.43, "CCSD(T)": 2.36}, {"member": "e⁻ + Se(vinyl)Cl → SeCl⁻ + C2H3", "ωB97M-V": 0.61, "PBE0-D3(BJ)": 0.69, "r²SCAN-D4": 0.56, "B2GP-PLYP-D3(BJ)": 0.65, "CCSD(T)": 0.6}, {"member": "e⁻ + Te(vinyl)Cl → TeCl⁻ + C2H3", "ωB97M-V": 0.27, "PBE0-D3(BJ)": 0.34, "r²SCAN-D4": 0.21, "B2GP-PLYP-D3(BJ)": 0.35, "CCSD(T)": 0.28}], "agreement": {"margin": 0.05, "all methods": {"on_each_member's_sign": {"agree": 5, "disagree": 0}, "on_each_pair's_order": {"agree": 10, "disagree": 0}}, "PBE0-D3(BJ) against ωB97M-V": {"on_each_member's_sign": {"agree": 5, "disagree": 0}, "on_each_pair's_order": {"agree": 10, "disagree": 0}, "mean_difference": -0.074, "mean_absolute_difference_as_percent_of_the_mean_size": 10.2, "mean_absolute_difference_in_changes_between_members_as_percent_of_their_mean_size": 19.1}, "r²SCAN-D4 against ωB97M-V": {"on_each_member's_sign": {"agree": 5, "disagree": 0}, "on_each_pair's_order": {"agree": 10, "disagree": 0}, "mean_difference": -0.174, "mean_absolute_difference_as_percent_of_the_mean_size": 13.2, "mean_absolute_difference_in_changes_between_members_as_percent_of_their_mean_size": 20.0}, "B2GP-PLYP-D3(BJ) against ωB97M-V": {"on_each_member's_sign": {"agree": 5, "disagree": 0}, "on_each_pair's_order": {"agree": 10, "disagree": 0}, "mean_difference": 0.026, "mean_absolute_difference_as_percent_of_the_mean_size": 5.6, "mean_absolute_difference_in_changes_between_members_as_percent_of_their_mean_size": 9.3}, "CCSD(T) against ωB97M-V": {"on_each_member's_sign": {"agree": 5, "disagree": 0}, "on_each_pair's_order": {"agree": 10, "disagree": 0}, "mean_difference": -0.044, "mean_absolute_difference_as_percent_of_the_mean_size": 3.7, "mean_absolute_difference_in_changes_between_members_as_percent_of_their_mean_size": 7.3}}}]}